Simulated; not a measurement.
{"series": "On bare hexagonal La₂O₃(0001), one La atom takes one acnac after another", "what_changes": "their number", "about": "These values are gathered from the members' own records, and the series may have further members that aren't given here. A pair of members is compared in the methods that have both. The methods disagree on it if two put it in opposite orders, each by more than any stated margin, and it's otherwise too close to tell if one is within that margin. Signs are counted likewise. A percentage is null where the mean size is within the margin. Agreement between methods doesn't show that they're right.", "quantities": [{"quantity": "the energy to take up the last ligand from its acid, in eV", "methods_and_checks": ["A model of a step in thermal atomic layer etching. Materials and reagents are varied systematically, so this pair needn't be a known or workable etch. Each value is the energy of its equation's right side less the left, so a large positive one is a very unfavourable step. What isn't in square brackets is a gas. Each gas is the one written molecule, though some would condense or form dimers, as those of Al and Ga do strongly. Plane-wave PAW DFT, with no zero-point terms. Learned potentials proposed the structures, r²SCAN+rVV10 converged them, and any other method is a single point on those. RPBE has no dispersion term, so can put a state that dispersion binds, as it does a large adsorbed molecule, far too high. This sort missed our check against whether acetylacetone etches oxide powders continuously, a little or not at all, which tests only an order. Over 9 cases, the energy of an atom's whole removal from one flat face in r²SCAN+rVV10 put 7 of 20 like pairs (35%) in the measured order, where the mark was 75% and chance gives 50%. So these energies alone don't tell which oxides an acid etches. No other acid was tested. Split afterwards, 4 of 6 pairs of one valence were right, but only 3 of the other 14. The likely reason is that these energies lack the entropy of the gas that is used up, and so favour a metal that takes more ligands. With two or more ligands on the atom, one search alone can miss a far lower form. "], "members": [{"member": "1", "note": "[surface] + Hacnac → [La with 1 acnac, 1 H]. acnac is 4-iminopent-2-en-2-olate.", "r²SCAN+rVV10": -1.53, "HSE06-D3(BJ)": -1.67, "rev-vdW-DF2": -1.19, "RPBE": 0.12, "ωB97M-V": -1.6}, {"member": "2", "note": "[La with 1 acnac, 1 H] + Hacnac → [La with 2 acnac, 2 H]. acnac is 4-iminopent-2-en-2-olate. Its own record lists a doubt.", "r²SCAN+rVV10": -1.78, "HSE06-D3(BJ)": -1.98, "rev-vdW-DF2": -1.44, "RPBE": 0.1, "ωB97M-V": -1.9}, {"member": "3", "note": "[La with 2 acnac, 2 H] + Hacnac → [La with 3 acnac, 3 H]. With 3 acnac, 1 of the surface's own O has changed site. That state's energy includes this, on which the methods can differ much. With 3 acnac, a ligand is mainly bonded to a neighbouring La atom. acnac is 4-iminopent-2-en-2-olate. Its own record lists a doubt.", "r²SCAN+rVV10": -1.6, "HSE06-D3(BJ)": -1.72, "rev-vdW-DF2": -1.28, "RPBE": 0.12, "ωB97M-V": -1.86}], "agreement": {"margin": 0.03, "all methods but RPBE": {"on_each_member's_sign": {"agree": 3, "disagree": 0}, "on_each_pair's_order": {"agree": 3, "disagree": 0}}, "all methods": {"on_each_member's_sign": {"agree": 0, "disagree": 3}, "on_each_pair's_order": {"agree": 0, "disagree": 0, "too_close_to_tell": 3}}, "HSE06-D3(BJ) against r²SCAN+rVV10": {"on_each_member's_sign": {"agree": 3, "disagree": 0}, "on_each_pair's_order": {"agree": 3, "disagree": 0}, "mean_difference": -0.153, "mean_absolute_difference_as_percent_of_the_mean_size": 9.4, "mean_absolute_difference_in_changes_between_members_as_percent_of_their_mean_size": 32.0}, "rev-vdW-DF2 against r²SCAN+rVV10": {"on_each_member's_sign": {"agree": 3, "disagree": 0}, "on_each_pair's_order": {"agree": 3, "disagree": 0}, "mean_difference": 0.333, "mean_absolute_difference_as_percent_of_the_mean_size": 20.4, "mean_absolute_difference_in_changes_between_members_as_percent_of_their_mean_size": 8.0}, "ωB97M-V against r²SCAN+rVV10": {"on_each_member's_sign": {"agree": 3, "disagree": 0}, "on_each_pair's_order": {"agree": 3, "disagree": 0}, "mean_difference": -0.15, "mean_absolute_difference_as_percent_of_the_mean_size": 9.2, "mean_absolute_difference_in_changes_between_members_as_percent_of_their_mean_size": 76.0}, "RPBE against r²SCAN+rVV10": {"on_each_member's_sign": {"agree": 0, "disagree": 3}, "on_each_pair's_order": {"agree": 0, "disagree": 0, "too_close_to_tell": 3}, "mean_difference": 1.75, "mean_absolute_difference_as_percent_of_the_mean_size": 106.9, "mean_absolute_difference_in_changes_between_members_as_percent_of_their_mean_size": 92.0}}}]}